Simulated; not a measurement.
{"step": "CHCC* → CH* + C2*", "face": "tetragonal MoSi₂(112)", "about": "Part of a network of reactions for the thermal atomic layer deposition of MoSi2 on itself. The slab was cut from the crystal at rev-vdW-DF2's lattice (a = 3.215, c = 7.867 Å), and is 8.3 Å thick, with its lowest 57% of atoms held and Si outermost. In rev-vdW-DF2 it had the lowest surface energy of 19 endings of 9 low-index faces that aren't polar, each in its smallest cell, at chemical potentials midway between those of the film's equilibria with its two neighbouring solids. In rev-vdW-DF2's tests of this slab with Cl, CO and an adatom, a finer k-mesh than the energies' moved an energy of adsorption by up to 0.02 eV (1.8%), a wider cell (where the site was the same) by 0.03 eV (2.3%), and more held layers by 0.09 eV (7.4%), where the percentages are of those energies' mean size. Its outer atoms shift off their symmetric places, in patterns that lie within 0.02 eV a cell of one another. The film is taken to be this form of the crystal, though it may grow in another, or be amorphous.", "method": "Plane-wave PAW DFT in our DFT code. rev-vdW-DF2 made the structures and vibrations, from starts that learned potentials proposed, and r²SCAN+rVV10, optB88-vdW and RPBE are single points on those structures. optB88-vdW is close kin to rev-vdW-DF2, so their agreement shows little, and RPBE has no dispersion, so it binds large fragments too weakly. A star marks what is adsorbed. Each fragment is alone in its cell on a clean face, where a film that grows is crowded and rough. Energies are electronic, with no zero-point energy unless they say so. The slab is Mo24Si60, with its lowest 48 atoms held, in a cell of 1.24 nm² by 25 Å, with a dipole correction. Its k-mesh is 2×2 shifted for structures and 3×3 for energies, which are extrapolated from a Gaussian smearing of 0.2 eV. Each energy had a search for lower electronic states. rev-vdW-DF2's also tested for a magnet, and the other methods have spin only where it found one. Wavenumbers are with the slab held still, so by the reduced mass the stretch of a bond to one of its atoms is too low, by up to about half where that atom is much the lighter. Reactants and products are each at their lowest found, and apart, from runs that aren't among those timed here. Atoms count as bonded within 1.22 times the sum of their covalent radii plus 0.1 Å, and hollows of different stacking aren't told apart.", "search": "The learned potential PET-MAD began 18 scans and 40 guesses with the bonds half made, and refined the lowest, which it also tried at 24 other places. Another learned potential climbed from 32 copies of the lowest tops. DFT tried 3 of the lowest paths, and a lower one may exist. Moves between sites and conformers are taken to be faster than the step. One calculator jumped between all these structures, which is the likely cause of any warning on its trajectory's energy.", "known_errors": ["Against 15 barriers of small molecules on Ru, Rh, Ir and NiAl, derived from measurements (three are those of functionals that match molecular beams, one of them RPBE), the mean absolute error was 0.41 eV (46% of the mean size) in rev-vdW-DF2, 0.50 (55%) in r²SCAN+rVV10, 0.35 (39%) in optB88-vdW and 0.16 (18%) in RPBE. On average rev-vdW-DF2 put the 7 from the gas 0.56 eV (77%) too low, the 5 splittings on the surface 0.29 eV (31%) too low and the 3 recombinations 0.28 eV (22%) too high. In rev-vdW-DF2, 29 differences between them of over 0.2 eV (0.87 on average) were 58% off, and 86% had the right sign. So rev-vdW-DF2 missed our pass mark (0.2 eV and 25%, with differences under 50% off and 85% right in sign). RPBE met it. Trends between faces are barely tested. No measured case had a halogen, a precursor or a large ligand, or was on Mo or a silicide.", "A random 162 steps were searched again on PET-MAD alone, about three times as hard and from another seed. In rev-vdW-DF2 its top was over 0.1 eV lower (about 14% of a typical barrier) in 24, and that much higher in 11. Only 10 of the lower ones were converged saddles that lead to the products, and those were at most 0.5 eV lower.", "As a test of the program alone, VASP made r²SCAN+rVV10 single points on the same structures for 1099 steps of smaller fragments without spin. Its barriers differed from our DFT code's by a mean 0.004 eV (0.6% of their mean size), and by at most 0.03."], "outcome": "The top is a saddle that was converged on DFT's forces, with a negative curvature along its mode. DFT relaxations from its two sides gave the structures before and after it. Those could stop at 0.05 eV/Å, so either may be a shelf and no true minimum.", "top_above_the_reactants_eV": {"rev-vdW-DF2": 2.1, "r²SCAN+rVV10": 2.21, "optB88-vdW": 2.14, "RPBE": 2.35, "range": "0.25 eV, 11% of their mean size (0.11 eV without RPBE)"}, "reaction_energy_eV": {"rev-vdW-DF2": 0.83, "r²SCAN+rVV10": 0.86, "optB88-vdW": 0.8, "RPBE": 0.96, "range": "0.16 eV, 19% of their mean size (0.06 eV without RPBE)", "signs": "agree"}, "rates": {"about": "By transition-state theory, at kT/h over the highest in free energy of the top and the two sides, with no tunnelling, diffusion or count of equivalent paths. Where two fragments meet, a constant is per site, and is to be multiplied by both coverages. The adsorbate's atoms vibrate harmonically on a rigid slab, with imaginary modes and those under 50 cm⁻¹ raised to that, which understates the entropy of what is loosely bound.", "°C": [200, 300, 400], "forward": {"rev-vdW-DF2_zero_point_change_to_the_top_eV": -0.08, "rev-vdW-DF2_prefactor_over_the_top_at_300_°C_per_s": "5.8e+12", "log10_rate_constant_per_s": {"rev-vdW-DF2": [-8.8, -5.0, -2.3], "r²SCAN+rVV10": [-9.9, -5.9, -3.1], "optB88-vdW": [-9.2, -5.3, -2.6], "RPBE": [-11.4, -7.1, -4.1], "range": [2.6, 2.1, 1.8], "range_without_RPBE": [1.1, 0.9, 0.8]}}, "backward": {"rev-vdW-DF2_zero_point_change_to_the_top_eV": -0.03, "rev-vdW-DF2_prefactor_over_the_top_at_300_°C_per_s": "7.4e+12", "log10_rate_constant_per_s": {"rev-vdW-DF2": [-0.4, 2.0, 3.6], "r²SCAN+rVV10": [-1.2, 1.3, 3.0], "optB88-vdW": [-1.1, 1.4, 3.1], "RPBE": [-1.6, 1.0, 2.8], "range": [1.2, 1.0, 0.8], "range_without_RPBE": [0.8, 0.7, 0.6]}}}, "in_rev-vdW-DF2": {"apart": {"CHCC*": "C to 1 Mo and 2 Si; C to 1 Mo and 1 Si; C to 1 Si", "CH*": "C to 1 Mo and 2 Si", "C2*": "C to 1 Mo and 2 Si; C to 1 Mo and 1 Si"}, "along_the_path": {"before": {"eV_against_the_top_on_the_structures_mesh": -0.95, "parting_C2–C3_Å": 1.46, "bonded": "C to 1 Mo and 2 Si; C to 1 Mo and 1 Si (×2)"}, "top": {"eV_against_the_top_on_the_structures_mesh": 0.0, "parting_C2–C3_Å": 2.09, "bonded": "C to 1 Mo and 2 Si (×2); C to 1 Mo and 1 Si"}, "after": {"eV_against_the_top_on_the_structures_mesh": -0.99, "parting_C2–C3_Å": 2.87, "bonded": "C to 1 Mo and 1 Si (×2); C to 1 Mo and 2 Si"}}, "at_the_top": {"bonds_to_the_slab_Å": {"C1–Si(s)": [1.89, 2.1], "C1–Mo(s)": [2.27], "C2–Si(s)": [1.84], "C2–Mo(s)": [2.21], "C3–Si(s)": [1.89, 1.94], "C3–Mo(s)": [2.27]}, "own_bonds_Å": {"C1–C2": 1.38, "C3–H4": 1.1}, "bader_charge_e": -3.41, "bader_charges_e": {"C1": -1.17, "C2": -0.88, "C3": -1.46, "H4": 0.11}, "work_function_eV": {"clean": 4.58, "with_it": 4.49}, "d_band_centre_of_the_bonded_atoms_when_clean_eV": -0.28, "largest_move_of_a_slab_atom_Å": 0.75, "wavenumbers_cm-1": "392i 271 387 471 476 520 583 627 733 775 1265 3038", "structure_Å": "C1 0.00 0.00 0.28; C2 -1.07 0.70 0.80; C3 -0.64 2.74 0.70; H4 -1.06 2.85 1.71; Si(s) 0.10 -0.93 -1.60; Mo(s) -0.73 1.53 -1.22; Si(s) 1.69 0.62 -0.27; Si(s) -2.69 0.30 0.02; Si(s) -1.61 3.96 -0.45; Si(s) 1.16 2.95 0.17"}}, "doubts": ["Some of these results are doubtful; see the notes after them."], "notes_on_the_results": {"doubts": ["CH* moves distant atoms of the slab by up to 0.46 Å, so its energy may include a change of the face itself.", "The top moves distant atoms of the slab by up to 0.53 Å, so its energy may include a change of the face itself."]}, "run_times": ["a search for a fragment's poses with the learned potential PET-MAD (88 atoms): 502 s on 16 vCPUs (AMD EPYC).", "a search for a step's saddles with the learned potential PET-MAD (88 atoms): 1,146 s on 16 vCPUs (AMD EPYC).", "rev-vdW-DF2 search for a saddle and its ends in our DFT code, with the learned potential PET-MAD choosing the steps, 2 runs (88 atoms): 391 to 1,615 s each on 16 vCPUs (AMD EPYC, Intel Xeon).", "rev-vdW-DF2 relaxation of a slab in our DFT code (84 atoms): 23 s on 16 vCPUs (AMD EPYC).", "rev-vdW-DF2 single point on a slab in our DFT code, with a search for lower electronic states, 3 runs (84 to 88 atoms): 16 to 187 s each on 16 vCPUs (AMD EPYC).", "r²SCAN+rVV10 single point on a slab in our DFT code, with a search for lower electronic states, 2 runs (84 to 88 atoms): 92 to 205 s each on 16 vCPUs (AMD EPYC, Intel Xeon).", "optB88-vdW single point on a slab in our DFT code, with a search for lower electronic states, 2 runs (84 to 88 atoms): 29 to 56 s each on 16 vCPUs (AMD EPYC, Intel Xeon).", "RPBE single point on a slab in our DFT code, with a search for lower electronic states, 2 runs (84 to 88 atoms): 41 to 42 s each on 16 vCPUs (AMD EPYC).", "searches for saddles and their ends with a learned potential, and not DFT (88 atoms): 6 s on one shared H100.", "rev-vdW-DF2 force constants of an adsorbate by finite differences in our DFT code (88 atoms): 396 s on 16 vCPUs (Intel Xeon)."]}